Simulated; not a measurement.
{"formula": "FeRuPtAl", "space_group": "F-43m", "property": "plasma frequency and Fermi velocity", "method": {"name": "r²SCAN", "program": "The DFT code and BoltzTraP2 26.3.1", "known_error": "In our tests on 28 metals, its plasma frequencies missed the measured ones by 13% in the median and were mostly too high, most of all in the magnets Fe and FeSn, at 1.7 and 2.6 times the measured."}, "notes": ["BoltzTraP2 interpolated the bands from 145 irreducible k-points. The sums over the Fermi surface are at 300 K, without spin–orbit coupling. The plasma frequency is Drude's, unscreened. All electrons are taken to have one mean free path λ, which isn't calculated. Correlations that make electrons heavier are left out.", "These are the figures of the magnetic order that is given, and can change much with that order.", "The remaining notes are on the crystal's structure and ground state.", "r²SCAN puts the magnetic metals Cr, Fe and Co too low in energy beside many of their compounds, so one that has been made can seem unstable, most of all where that element is among its competing phases.", "The magnetic orders were compared without spin–orbit coupling, which is strong on Ru, and can change which is lowest.", "r²SCAN can give a metal moments that are too large, or that the real one lacks, and can choose the wrong order."], "values": {"plasma_frequency_eV": 4.38, "rms_fermi_velocity_1e5_m_per_s": 5.44, "resistivity_times_mean_free_path_1e-16_ohm_m2": 18.6, "spin_polarisation_of_current_percent": 75}, "structure": {"cell": {"a": 6.025}, "sites": [["Fe", "4a", 0, 0, 0], ["Ru", "4c", 0.25, 0.25, 0.25], ["Pt", "4d", 0.75, 0.75, 0.75], ["Al", "4b", 0.5, 0.5, 0.5]], "relaxed_in": "r²SCAN", "starting_structure": "a calculated one from the Alexandria database"}, "ground_state": {"method": "r²SCAN", "program": "dft", "energy_above_hull_meV_per_atom": 6, "magnetic_order": "ferromagnetic"}, "notes_on_the_results": {"notes": ["The mean plasma frequency is 4.09 eV for the majority spin and 1.55 eV for the minority spin, which add in squares. In these sums the two spins have 0.09 and 0.25 states per eV and atom, with root-mean-square velocities of 10.0 and 2.24 × 10⁵ m/s. With one relaxation time, the current's spin polarisation is 75%, in favour of the majority spin."]}, "run_times": {"this_property": ["r²SCAN single point with band energies, 3 runs (4 atoms, 16×16×16 k-mesh, spin-polarised): from 21 s (bands at 320 k-points) to 26 s (bands at 145 k-points) on 4 vCPUs (AMD EPYC), summing to 72 s.", "BoltzTraP2, band interpolation and Boltzmann transport, 2 runs (4 atoms): 20 s (5 bands, 56 irreducible k-points) and 23 s (6 bands, 145 irreducible k-points) on 4 vCPUs (Intel Xeon).", "Together these used 7.7 vCPU-minutes."]}}